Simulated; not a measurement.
{"formula": "C6H5O3N", "space_group": "P2_1/m", "property": "electric field gradients and quadrupole couplings", "method": {"name": "r²SCAN+rVV10", "program": "dft", "known_error": "In our tests on 74 crystals, 83 quadrupole couplings of various elements lay typically 10% from the measured ones, and within 25% four times in five, though small ones can be far off."}, "notes": ["The gradients are for atoms at rest. Vzz is the tensor's principal value of largest size. A coupling is the size of eQVzz/h, for the isotope's tabulated quadrupole moment Q (Stone, IAEA, INDC(NDS)-0833, 2021). A site's number counts its element's sites in the structure's order.", "Our tests had no ²H, and no ¹⁴N in a molecule. Where water or a CH₃, NH₃ or NH₄ group turns, a measured coupling is an average, and can be far smaller.", "The remaining notes are on the crystal's structure and ground state.", "In a crystal of molecules, the gap in r²SCAN+rVV10 was typically 35 to 45% narrower than by G₀W₀ in our tests."], "caution": "The crystal's structure or ground state is in some doubt; see the notes after the results.", "values": {"sites": {"C1": {"Vzz_1e21_V_per_m2": 3.47, "asymmetry": 0.3}, "C2": {"Vzz_1e21_V_per_m2": 3.42, "asymmetry": 0.19}, "C3": {"Vzz_1e21_V_per_m2": -2.34, "asymmetry": 0.32}, "C4": {"Vzz_1e21_V_per_m2": -3.24, "asymmetry": 0.22}, "C5": {"Vzz_1e21_V_per_m2": 3.08, "asymmetry": 0.74}, "C6": {"Vzz_1e21_V_per_m2": 3.56, "asymmetry": 0.06}, "H1": {"Vzz_1e21_V_per_m2": 2.82, "asymmetry": 0.06, "isotope": "2H", "quadrupole_coupling_size_MHz": 0.195, "highest_NQR_line_MHz": 0.149}, "H2": {"Vzz_1e21_V_per_m2": 1.53, "asymmetry": 0.36, "isotope": "2H", "quadrupole_coupling_size_MHz": 0.106, "highest_NQR_line_MHz": 0.089}, "H3": {"Vzz_1e21_V_per_m2": 2.9, "asymmetry": 0.04, "isotope": "2H", "quadrupole_coupling_size_MHz": 0.201, "highest_NQR_line_MHz": 0.152}, "H4": {"Vzz_1e21_V_per_m2": 2.87, "asymmetry": 0.02, "isotope": "2H", "quadrupole_coupling_size_MHz": 0.198, "highest_NQR_line_MHz": 0.15}, "H5": {"Vzz_1e21_V_per_m2": 2.89, "asymmetry": 0.03, "isotope": "2H", "quadrupole_coupling_size_MHz": 0.2, "highest_NQR_line_MHz": 0.151}, "O1": {"Vzz_1e21_V_per_m2": -14.3, "asymmetry": 0.09, "isotope": "17O", "quadrupole_coupling_size_MHz": 8.84, "highest_NQR_line_MHz": 2.65}, "O2": {"Vzz_1e21_V_per_m2": 11.5, "asymmetry": 0.13, "isotope": "17O", "quadrupole_coupling_size_MHz": 7.1, "highest_NQR_line_MHz": 2.12}, "O3": {"Vzz_1e21_V_per_m2": 25.8, "asymmetry": 0.19, "isotope": "17O", "quadrupole_coupling_size_MHz": 16.0, "highest_NQR_line_MHz": 4.77}, "N": {"Vzz_1e21_V_per_m2": 4.37, "asymmetry": 0.28, "Vzz_axis": "towards a neighbouring O", "isotope": "14N", "quadrupole_coupling_size_MHz": 2.16, "highest_NQR_line_MHz": 1.77}}}, "structure": {"cell": {"a": 6.756, "b": 5.844, "c": 7.761, "beta": 112.5}, "sites": [["C", "2e", 0.0231, 0.25, 0.3868], ["C", "2e", 0.0433, 0.25, 0.0873], ["C", "2e", 0.2445, 0.25, 0.47], ["C", "2e", 0.2636, 0.25, 0.1722], ["C", "2e", 0.355, 0.25, 0.6779], ["C", "2e", 0.9195, 0.25, 0.1945], ["H", "2e", 0.3682, 0.25, 0.0963], ["H", "2e", 0.606, 0.25, 0.6276], ["H", "2e", 0.7465, 0.25, 0.1293], ["H", "2e", 0.9355, 0.25, 0.4776], ["H", "2e", 0.9728, 0.25, 0.9367], ["O", "2e", 0.2519, 0.25, 0.7763], ["O", "2e", 0.5662, 0.25, 0.7449], ["O", "2e", 0.5727, 0.25, 0.433], ["N", "2e", 0.3613, 0.25, 0.3596]], "relaxed_in": "r²SCAN+rVV10", "starting_structure": "a measured one from the Crystallography Open Database"}, "ground_state": {"method": "r²SCAN+rVV10", "program": "dft", "energy_above_hull_meV_per_atom": 335, "magnetic_order": "none"}, "notes_on_the_results": {"notes": ["By Löwdin's projections, N's p orbital along the axis of Vzz holds 1.02 electrons, and the two across it 1.27 each on average. These counts move charge from anions to cations, so they compare only between sites with like neighbours, and to about 0.03 electron. In our tests such counts followed large changes of a gradient, but not always those of about 10%.", "The remaining notes are on the crystal's structure and ground state.", "Another structure of this formula, in space group P-1, made of separate C₆H₅O₃N molecules whose atoms are bonded differently, lies 160 meV per atom below the crystal."]}, "run_times": {"this_property": ["r²SCAN+rVV10 single point with electric field gradients (30 atoms, 144 k-points): 8 s on 16 vCPUs (Intel Xeon).", "r²SCAN+rVV10 single point (30 atoms, 144 k-points): 13 s on 16 vCPUs (Intel Xeon).", "Together these used 5.6 vCPU-minutes."]}}